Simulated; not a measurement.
{"conductor": "TiSi2 (C54)", "space_group": "Fddd", "boundary": "(131) twin boundary", "disorientation_deg": 67, "guest": "P in place of Ti", "series": ["The resistance that guests add to the (131) twin boundary of TiSi2 (C54)", "The resistance that P adds to conductors' grain boundaries"], "method": "Landauer transmission at zero bias between two semi-infinite perfect crystals, from plane-wave PAW DFT in our DFT code, in r²SCAN, PBEsol and LAK (the meta-GGA of Lebeda, Aschebrock and Kümmel), all on one structure. The junction's potential comes from a slab of 132 atoms, with about 15 Å or more of each crystal, k-points that span 38 Å or more, a Gaussian smearing of 0.1 eV and no search for lower electronic states. Each crystal's potential comes from a bulk run of its own. The plane waves fade out smoothly around 360 eV in r²SCAN, 330 eV in PBEsol and 570 eV in LAK. The conductance per area, G, is averaged over the electrons' energies at 300 K, with the atoms at rest, and is summed over 797 inequivalent k-points in r²SCAN, which the program refined. With G₁ and G₂ the perfect crystals' ballistic conductances, the specific resistance is 1/G − (1/G₁ + 1/G₂)/2, a formula that takes the arriving electrons' directions to be randomised. 1 fΩ m² is 10⁻¹⁵ Ω m². Those sizes and methods are of the cell with 2.74 guests per nm². The clean boundary has the same cutoffs, in its own repeat.", "structure_found_by": "The clean boundary is flat, ordered and at 0 K. 1,175 trials on interatomic potentials, ranked by the learned potential PET-MAD, proposed its forms, at the crystal's own composition. r²SCAN relaxed the best in a periodic bicrystal, whose boundaries are about 14 Å apart, and this is the lowest that ended soundly, or the simplest that ties with it. It was then set between two perfect crystals at r²SCAN's lattice, which were held at the offset of that bicrystal's grains, and r²SCAN relaxed the 21 Å between them again, in a slab with about 7 Å or more of each. At 1.37 guests per nm², a learned potential proposed the guest's sites, r²SCAN relaxed 9 of them, and the lowest sound one was taken. Each denser cell starts from that site in a smaller repeat, with no new search, so it needn't be the lowest form at its coverage, and whether it would form wasn't calculated. Every cell was relaxed as a bicrystal with guests at one of its two boundaries, whose grains could part and slide, and then between perfect crystals as the clean one was. The guests are an ordered array, and not a random one. The dilute guest had no moment over 0.1 μB, so no cell has spin.", "tests": "On 15 ordered grain boundaries in 11 conductors, 25 Å of each crystal in the slab changed the resistance by at most 0.5%. Relaxing a region about 10 Å thicker around each of those boundaries changed its resistance by at most 2%. As a second code, SIESTA with TBtrans repeated 200 of our smaller ordered boundaries in PBEsol, on the same structures and by the same formula. Of those, 95 had a guest, and 183 were drawn at random. It gave no result on 2 more. Our DFT code's whole resistance differed from SIESTA's by a median 1.3%, and by at most 20%. In seven null tests, in which the guest was the host's own atom in a shaken supercell, the resistance came within 1.5% of the clean boundary's, and our margin for a real change is twice that. Without the refined run, what the guests add in the main method moved by a median 0.2% of the clean boundary's resistance, and by at most 3%, in 51 cells of 19 cases. A null test at copper's coherent twin was then 3.6% off, so without that run the margin is 7% at a boundary that reflects under a tenth.", "lab_check": "We found no usable measurement of what a known amount of an impurity adds to a boundary's resistance. On elemental metals' clean boundaries this method missed its lab check, as in earlier studies, since real polycrystals resisted up to several times as much.", "the_dilute_site": {"about": "In r²SCAN, PBEsol and RPBE, on r²SCAN's structures, scaled to each method's lattice, at a fixed length and at 0 K. A negative energy favours the boundary over the guest's lowest such site in the bulk. In 20 tests, twice the area moved such an energy by about 0.04 eV on average (3 to 6% of the mean size), and by 0.2 eV at most. The lab check above isn't of these energies.", "sort": "in place of Ti", "distance_from_the_boundary's_plane_A": 0.78}, "by_coverage": [{"guests_per_nm2": 1.37, "guests'_spacing_along_their_rows_and_between_those_A": [8.3, 8.8], "doubts": ["Some of these results are doubtful; see the notes after them."], "results": {"r²SCAN": {"specific_resistance_fOhm_m2": 1.73, "conductance_per_fOhm_m2": 0.2996, "perfect_crystal's_ballistic_conductance_per_fOhm_m2": 0.624, "percent_of_channels_reflected": 52.0, "program's_estimate_of_the_k_sum's_error_in_the_conductance_percent": 0.7}, "PBEsol": {"specific_resistance_fOhm_m2": 1.73, "conductance_per_fOhm_m2": 0.2998, "perfect_crystal's_ballistic_conductance_per_fOhm_m2": 0.623, "percent_of_channels_reflected": 51.9, "program's_estimate_of_the_k_sum's_error_in_the_conductance_percent": 0.6}, "LAK": {"specific_resistance_fOhm_m2": 1.7, "conductance_per_fOhm_m2": 0.304, "perfect_crystal's_ballistic_conductance_per_fOhm_m2": 0.628, "percent_of_channels_reflected": 51.6, "program's_estimate_of_the_k_sum's_error_in_the_conductance_percent": 0.6}}, "clean_boundary's_specific_resistance_fOhm_m2": {"r²SCAN": 1.94, "PBEsol": 1.92, "LAK": 1.91}, "added_resistance_fOhm_m2": {"r²SCAN": -0.21, "PBEsol": -0.19, "LAK": -0.21}, "added_as_percent_of_the_clean": {"r²SCAN": -11, "PBEsol": -10, "LAK": -11}, "agreement": "All 3 methods with a value have it lower the resistance, by 10% to 11%.", "in_r²SCAN": {"guest's_neighbours_within_1.25_times_its_shortest_bonds_A": {"Si": [2.43, 2.47, 2.48, 2.53, 2.62, 2.72], "Ti": [2.47, 2.52]}, "widening_over_the_clean_boundary_A": 0.0, "grains'_slide_from_the_start_A": 0.07, "largest_change_in_a_distance_under_3.5_A_from_the_start_A": 0.03, "guest's_Bader_charge_e": -1.14}, "notes_on_the_results": {"doubts": ["In r²SCAN and PBEsol and LAK this cell or the clean one lacks the second, refined self-consistent run, so their difference is less sure."]}}, {"guests_per_nm2": 2.74, "guests'_spacing_along_their_rows_and_between_those_A": [4.9, 7.5], "doubts": ["Some of these results are doubtful; see the notes after them."], "results": {"r²SCAN": {"specific_resistance_fOhm_m2": 1.77, "conductance_per_fOhm_m2": 0.2962, "perfect_crystal's_ballistic_conductance_per_fOhm_m2": 0.624, "percent_of_channels_reflected": 52.5, "program's_estimate_of_the_k_sum's_error_in_the_conductance_percent": 0.6}, "PBEsol": {"specific_resistance_fOhm_m2": 1.76, "conductance_per_fOhm_m2": 0.2968, "perfect_crystal's_ballistic_conductance_per_fOhm_m2": 0.623, "percent_of_channels_reflected": 52.3, "program's_estimate_of_the_k_sum's_error_in_the_conductance_percent": 0.7}, "LAK": {"specific_resistance_fOhm_m2": 1.75, "conductance_per_fOhm_m2": 0.2994, "perfect_crystal's_ballistic_conductance_per_fOhm_m2": 0.628, "percent_of_channels_reflected": 52.3, "program's_estimate_of_the_k_sum's_error_in_the_conductance_percent": 0.6}}, "clean_boundary's_specific_resistance_fOhm_m2": {"r²SCAN": 1.94, "PBEsol": 1.92, "LAK": 1.91}, "added_resistance_fOhm_m2": {"r²SCAN": -0.17, "PBEsol": -0.16, "LAK": -0.16}, "added_as_percent_of_the_clean": {"r²SCAN": -9, "PBEsol": -8, "LAK": -8}, "agreement": "All 3 methods with a value have it lower the resistance, by 8% to 9%.", "in_r²SCAN": {"guest's_neighbours_within_1.25_times_its_shortest_bonds_A": {"Si": [2.39, 2.43, 2.54, 2.56, 2.69, 2.71], "Ti": [2.49, 2.5]}, "widening_over_the_clean_boundary_A": 0.01, "grains'_slide_from_the_start_A": 0.27, "largest_change_in_a_distance_under_3.5_A_from_the_start_A": 0.43, "guest's_Bader_charge_e": -1.21}, "notes_on_the_results": {"doubts": ["In r²SCAN and PBEsol and LAK this cell or the clean one lacks the second, refined self-consistent run, so their difference is less sure."]}}], "the_boundary": {"about": "In r²SCAN, for the clean boundary in the periodic bicrystal. A bond joins unlike atoms within 3.47 Å. An atom is disturbed if its neighbours lie, as a root mean square, over a tenth of the shortest bond from their places in either grain.", "lattice_constants_A": [4.779, 8.228, 8.521], "energy_J_m2": 0.543, "excess_volume_A3_per_A2": -0.03, "repeat's_area_A2": 36.6, "the_boundary's_plane_is": "no mirror or glide plane", "disturbed_atoms_per_nm2": 32.8, "net_bonds_missing_per_nm2": 2.7, "shortest_distances_A": {"bicrystal": {"Si–Si": 2.42, "Si–Ti": 2.49, "Ti–Ti": 3.11}, "bulk": {"Si–Si": 2.52, "Si–Ti": 2.55, "Ti–Ti": 3.19}}}, "structure_at_2.74_guests_per_nm2": {"guest's_place_among_the_atoms_between_counted_from_0": 31, "repeat_in_the_plane_A": [[4.885, 0.0, 0.0], [1.3787, 7.4844, 0.0]], "lower_crystal": {"fills_the_heights_below_A": 2.982, "vectors_A": [[-4.885, 0.0, 0.0], [-1.3787, -7.4844, 0.0], [-2.5475, -3.482, 2.2912]], "atoms_A": [["Ti", 2.502, 3.408, 12.433], ["Ti", 3.776, 4.018, 9.569], ["Si", 5.05, 3.893, 5.588], ["Si", 5.05, 5.363, 7.822], ["Si", 3.776, 2.492, 7.249], ["Si", 3.776, 5.544, 11.889]]}, "atoms_between_A": [["Si", 3.88, 4.843, 3.245], ["Ti", 5.051, 2.369, 3.271], ["Si", 2.711, 7.375, 3.305], ["Si", 1.435, 5.976, 4.963], ["Ti", 2.605, 3.497, 4.992], ["Si", 3.773, 1.023, 5.021], ["Si", 1.329, 1.358, 5.528], ["Ti", 3.876, 6.367, 5.558], ["Si", 5.048, 3.887, 5.585], ["Si", 3.772, 2.493, 7.244], ["Ti", 0.06, 0.018, 7.292], ["Si", 2.601, 5.02, 7.304], ["Si", 5.044, 5.368, 7.821], ["Ti", 1.325, 2.885, 7.86], ["Si", 2.506, 0.415, 7.877], ["Si", 2.613, 6.5, 9.53], ["Ti", 3.774, 4.01, 9.559], ["Si", 4.929, 1.543, 9.607], ["Si", 2.475, 1.873, 10.104], ["Si", 1.332, 4.407, 10.123], ["Ti", 5.047, 6.887, 10.159], ["Si", 4.909, 3.058, 11.789], ["Ti", 1.234, 0.534, 11.916], ["Si", 3.785, 5.573, 11.949], ["Si", 1.372, 5.804, 12.222], ["Si", 3.659, 1.013, 12.394], ["Ti", 2.451, 3.407, 12.487], ["Ti", 5.051, 4.596, 14.138], ["Si", 3.807, 7.069, 14.18], ["Si", 0.991, 1.965, 14.222], ["Si", 1.318, 7.035, 14.468], ["P", 3.6, 2.612, 14.559], ["Si", 2.601, 4.823, 14.71], ["Ti", 1.379, 0.505, 16.431], ["Si", 5.225, 2.93, 16.508], ["Si", 3.969, 5.557, 16.518], ["Si", 2.73, 2.68, 16.947], ["Ti", 1.512, 5.121, 16.998], ["Si", 3.852, 0.108, 17.054], ["Si", 5.134, 1.483, 18.704], ["Ti", 3.97, 3.96, 18.718], ["Si", 2.773, 6.453, 18.777], ["Si", 5.221, 6.125, 19.256], ["Ti", 2.696, 1.106, 19.269], ["Si", 1.531, 3.564, 19.318], ["Si", 2.796, 4.966, 20.986], ["Ti", 1.624, 7.434, 21.032], ["Si", 3.958, 2.428, 21.049], ["Si", 1.517, 2.093, 21.552], ["Ti", 5.237, 4.569, 21.568], ["Si", 4.066, 7.048, 21.615], ["Si", 3.959, 0.962, 23.272], ["Ti", 2.793, 3.437, 23.301], ["Si", 1.623, 5.909, 23.328]], "upper_crystal": {"fills_the_heights_above_A": 23.591, "vectors_A": [[4.885, 0.0, 0.0], [1.3787, 7.4844, 0.0], [2.5475, 3.482, 2.2912]], "atoms_A": [["Ti", 4.065, 4.045, 26.169], ["Ti", 2.791, 3.434, 23.305], ["Si", 1.517, 3.559, 19.324], ["Si", 1.517, 2.089, 21.558], ["Si", 2.791, 4.961, 20.985], ["Si", 2.791, 1.908, 25.625]]}}, "run_times": ["r²SCAN relaxation between two leads, in our DFT code (90 atoms): 16 s on one H200.", "r²SCAN relaxation of a bicrystal and its third vector, in our DFT code, 2 runs (144 atoms): 193 to 300 s each on 32 vCPUs (AMD EPYC 9755, Intel Xeon).", "r²SCAN relaxation between two leads, in our DFT code, 2 runs (90 to 180 atoms): 87 to 337 s each on 32 vCPUs (AMD EPYC, Intel Xeon).", "r²SCAN transmission in our DFT code, 3 runs (132 to 264 atoms): 889 to 3,496 s each on 32 vCPUs (AMD EPYC, AMD EPYC 9755, Intel Xeon).", "PBEsol transmission in our DFT code, 3 runs (132 to 264 atoms): 740 to 14,268 s each on 32 vCPUs (AMD EPYC, Intel Xeon).", "LAK transmission in our DFT code, 3 runs (132 to 264 atoms): 2,499 to 3,555 s each on 32 vCPUs (AMD EPYC, AMD EPYC 9755, Intel Xeon).", "r²SCAN relaxation of a bicrystal and its third vector, in our DFT code, 2 runs (72 atoms): 118 to 140 s each on 16 vCPUs (AMD EPYC 9755, Intel Xeon Platinum 8375C)."]}